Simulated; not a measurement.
{"series": "H replaced by I (2 for each (1×1) cell), on H-ended (110) faces of the class: group IV", "what_changes": "the material, and with it the slab's cell and thickness", "about": "These values are gathered from the members' own records, and the series may have further members that aren't given here. A pair of members is compared in the methods that have both. The methods disagree on it if two put it in opposite orders, each by more than any stated margin, and it's otherwise too close to tell if one is within that margin. Signs are counted likewise. A percentage is null where the mean size is within the margin. Agreement between methods doesn't show that they're right.", "quantities": [{"quantity": "the mean energy of H(surface) + HI(g) → I(surface) + H₂(g), in eV", "methods_and_checks": ["r²SCAN+rVV10, on the lowest structures that a search on learned potentials and DFT's relaxations found. A mean or a change counts from the starting surface. RPBE, rev-vdW-DF2 and HSE06 are single points on the r²SCAN+rVV10 structures and lattice, and of those only rev-vdW-DF2 has dispersion. The cell keeps the untreated lattice, so a modified layer can be strained. Energies have no zero-point, thermal or spin–orbit terms, and none is a barrier. Against measurements, r²SCAN+rVV10 overbound atoms on metals by a mean 12% of their bonds (28% for halogens), where RPBE erred by 5%, and its shifts of levels were off by 38%. Both missed our marks. No binding energy was checked on a semiconductor."], "members": [{"member": "Ge(110), with one H on each top Ge atom, at 8.8 per nm²", "note": "Back bonds broken in the cell, besides those of the atoms that were exchanged: 3. Added atoms that lie beneath a neighbour: 0. Atoms other than H, N, O, S and halogens that lie over 1.2 Å from the starting places that they best match: 6 Ge (up to 4.3 Å; 3 lifted by over 1.5 Å, and at most 1.5). New bonds among the surface's own atoms: 3 Ge–Ge.", "r²SCAN+rVV10": -0.67, "RPBE": -0.23, "rev-vdW-DF2": -0.69, "HSE06": -0.34}, {"member": "Si(110), with one H on each top Si atom, at 9.6 per nm²", "note": "Back bonds broken in the cell, besides those of the atoms that were exchanged: 3. Added atoms that lie beneath a neighbour: 0. Atoms other than H, N, O, S and halogens that lie over 1.2 Å from the starting places that they best match: 6 Si (up to 4.2 Å). New bonds among the surface's own atoms: 3 Si–Si.", "r²SCAN+rVV10": -0.51, "RPBE": -0.03, "rev-vdW-DF2": -0.51, "HSE06": -0.2}], "agreement": {"margin": 0.03, "all methods": {"on_each_member's_sign": {"agree": 1, "disagree": 0, "too_close_to_tell": 1}, "on_each_pair's_order": {"agree": 1, "disagree": 0}}, "RPBE against r²SCAN+rVV10": {"on_each_member's_sign": {"agree": 1, "disagree": 0, "too_close_to_tell": 1}, "on_each_pair's_order": {"agree": 1, "disagree": 0}, "mean_difference": 0.46, "mean_absolute_difference_as_percent_of_the_mean_size": 78.0, "mean_absolute_difference_in_changes_between_members_as_percent_of_their_mean_size": 25.0}, "rev-vdW-DF2 against r²SCAN+rVV10": {"on_each_member's_sign": {"agree": 2, "disagree": 0}, "on_each_pair's_order": {"agree": 1, "disagree": 0}, "mean_difference": -0.01, "mean_absolute_difference_as_percent_of_the_mean_size": 1.7, "mean_absolute_difference_in_changes_between_members_as_percent_of_their_mean_size": 12.5}, "HSE06 against r²SCAN+rVV10": {"on_each_member's_sign": {"agree": 2, "disagree": 0}, "on_each_pair's_order": {"agree": 1, "disagree": 0}, "mean_difference": 0.32, "mean_absolute_difference_as_percent_of_the_mean_size": 54.2, "mean_absolute_difference_in_changes_between_members_as_percent_of_their_mean_size": 12.5}}}, {"quantity": "the rise of the vacuum level over the slab's inside, in eV", "methods_and_checks": ["r²SCAN+rVV10, on the lowest structures that a search on learned potentials and DFT's relaxations found. A mean or a change counts from the starting surface. RPBE, rev-vdW-DF2 and HSE06 are single points on the r²SCAN+rVV10 structures and lattice, and of those only rev-vdW-DF2 has dispersion. The cell keeps the untreated lattice, so a modified layer can be strained. Energies have no zero-point, thermal or spin–orbit terms, and none is a barrier. Against measurements, r²SCAN+rVV10 overbound atoms on metals by a mean 12% of their bonds (28% for halogens), where RPBE erred by 5%, and its shifts of levels were off by 38%. Both missed our marks. No binding energy was checked on a semiconductor. A rebuilt layer's shift of levels depends on the structure that its search ended in, which all the methods share. In 76 such layers a second search moved it by a mean 22% (0.24 eV) in r²SCAN+rVV10, and by up to 2 eV, with a change of sign. It moved 78 plain overlayers' shifts by a mean 4%, and seven of those by 0.05 to 0.5 eV."], "members": [{"member": "Ge(110), with one H on each top Ge atom, at 8.8 per nm²", "r²SCAN+rVV10": 0.98, "RPBE": 0.85, "rev-vdW-DF2": 0.87, "HSE06": 1.03}, {"member": "Si(110), with one H on each top Si atom, at 9.6 per nm²", "r²SCAN+rVV10": 0.62, "RPBE": 0.49, "rev-vdW-DF2": 0.55, "HSE06": 0.68}], "agreement": {"margin": 0.03, "all methods": {"on_each_member's_sign": {"agree": 2, "disagree": 0}, "on_each_pair's_order": {"agree": 1, "disagree": 0}}, "RPBE against r²SCAN+rVV10": {"on_each_member's_sign": {"agree": 2, "disagree": 0}, "on_each_pair's_order": {"agree": 1, "disagree": 0}, "mean_difference": -0.13, "mean_absolute_difference_as_percent_of_the_mean_size": 16.2, "mean_absolute_difference_in_changes_between_members_as_percent_of_their_mean_size": 0.0}, "rev-vdW-DF2 against r²SCAN+rVV10": {"on_each_member's_sign": {"agree": 2, "disagree": 0}, "on_each_pair's_order": {"agree": 1, "disagree": 0}, "mean_difference": -0.09, "mean_absolute_difference_as_percent_of_the_mean_size": 11.2, "mean_absolute_difference_in_changes_between_members_as_percent_of_their_mean_size": 11.1}, "HSE06 against r²SCAN+rVV10": {"on_each_member's_sign": {"agree": 2, "disagree": 0}, "on_each_pair's_order": {"agree": 1, "disagree": 0}, "mean_difference": 0.055, "mean_absolute_difference_as_percent_of_the_mean_size": 6.9, "mean_absolute_difference_in_changes_between_members_as_percent_of_their_mean_size": 2.8}}}]}